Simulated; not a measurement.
{"formula": "BiZnInS4", "space_group": "Imma", "property": "phonon spectrum", "method": {"name": "harmonic phonons by finite displacements in r²SCAN", "program": "The DFT code for the forces and phonopy 4.13 for the interpolation, with our own scripts for the force constants and sums", "known_error": "In our tests of r²SCAN on insulators without moments, the highest optical frequency at Γ, without any longitudinal shift, was typically 1.3% from the measured one (91 crystals) and the entropy at 298 K 1.2% (62), with nine in ten within about 6 and 4%, but one soft polar mode was 30% too low."}, "notes": ["The force constants are from frozen waves at 5 distinct wavevectors, on a superlattice that is at least 15 Å across.", "The LO–TO splitting is from Born charges and ε∞ found by perturbation theory with r²SCAN.", "The sums over the modes are given whether or not the crystal survives to each temperature, and leave out anharmonicity and thermal expansion.", "An instability between the calculated wavevectors could be missed, as could a weak one to a uniform strain.", "The Debye temperature is that of a Debye spectrum with the same mean frequency, and can lie far from the usual one, which rests on the sound waves.", "The dispersion's lines are in the reciprocal axes of the conventional cell, and run from Γ up to the wave that doubles the primitive cell. A point with * is interpolated, which is least sure for the lowest branches, and can make a real mode imaginary. At ζ = 0 the longitudinal modes have their shift for that direction.", "Wavevectors q are in the reciprocal axes of the conventional cell.", "The vibrations are calculated without spin–orbit coupling, which can shift them with such heavy atoms."], "caution": "The crystal's structure or ground state is in some doubt; see the notes after the results.", "structure": {"cell": {"a": 7.667, "b": 7.771, "c": 10.941}, "sites": [["Bi", "4c", 0.25, 0.25, 0.25], ["Zn", "4e", 0, 0.25, 0.6277], ["In", "4a", 0, 0, 0], ["S", "8h", 0, 0.0084, 0.7586], ["S", "8i", 0.2382, 0.25, 0.9949]], "relaxed_in": "r²SCAN", "starting_structure": "a calculated one from the Alexandria database"}, "values": {"has_imaginary_modes": false, "highest_frequency_cm-1": 339, "optical_frequencies_at_gamma_cm-1": [31, 33, 40, 64, 69, 69, 74, 82, 110, 119, 124, 149, 152, 162, 166, 168, 169, 173, 175, 184, 184, 184, 190, 195, 214, 216, 230, 237, 240, 246, 249, 252, 266, 277, 279, 285, 297, 306, 338], "frequencies_at_zone_boundary_cm-1": {"q = (0, 1/2, 1/2)": [29, 33, 36, 50, 54, 59, 61, 69, 74, 88, 105, 106, 128, 132, 132, 140, 142, 151, 161, 163, 168, 186, 191, 192, 194, 205, 212, 218, 224, 226, 239, 243, 246, 251, 258, 267, 270, 281, 283, 320, 330, 333], "q = (1/2, 0, 1/2)": [34, 39, 45, 47, 47, 61, 67, 76, 84, 85, 86, 104, 118, 126, 131, 146, 152, 161, 162, 165, 173, 177, 181, 197, 197, 199, 224, 225, 225, 230, 240, 242, 249, 254, 266, 269, 284, 288, 292, 296, 314, 330], "q = (0, 0, 1)": [35, 45, 54, 55, 59, 65, 69, 74, 84, 85, 89, 103, 119, 127, 135, 140, 140, 149, 155, 155, 170, 188, 189, 193, 202, 213, 215, 226, 231, 233, 239, 248, 250, 254, 255, 272, 275, 282, 295, 309, 310, 334], "q = (1/2, 1/2, 0)": [42, 42, 52, 52, 62, 62, 73, 73, 82, 82, 100, 100, 119, 119, 137, 137, 146, 146, 166, 166, 184, 184, 196, 196, 203, 203, 219, 219, 237, 237, 241, 241, 254, 254, 261, 261, 269, 269, 304, 304, 319, 319]}, "dispersion_cm-1": {"(ζ, 0, 0)": {"ζ = 0": [0, 0, 0, 31, 33, 40, 64, 69, 69, 74, 82, 110, 119, 124, 149, 152, 166, 168, 169, 173, 175, 184, 184, 184, 189, 195, 214, 216, 216, 230, 237, 240, 249, 252, 266, 277, 279, 285, 292, 297, 306, 338], "ζ = 1/2*": [41, 45, 46, 47, 50, 63, 66, 77, 81, 82, 87, 90, 115, 132, 139, 142, 150, 160, 168, 170, 171, 182, 184, 195, 196, 202, 211, 228, 229, 230, 238, 244, 250, 257, 259, 273, 284, 289, 292, 296, 311, 328], "ζ = 1": [35, 45, 54, 55, 59, 65, 69, 74, 84, 85, 89, 103, 119, 127, 135, 140, 140, 149, 155, 155, 170, 188, 189, 193, 202, 213, 215, 226, 231, 233, 239, 248, 250, 254, 255, 272, 275, 282, 295, 309, 310, 334]}, "(0, ζ, 0)": {"ζ = 0": [0, 0, 0, 31, 33, 40, 64, 69, 69, 74, 83, 110, 119, 124, 149, 152, 162, 166, 168, 169, 173, 175, 184, 184, 184, 190, 214, 216, 230, 237, 237, 240, 246, 249, 252, 266, 279, 285, 297, 306, 329, 338], "ζ = 1/2*": [30, 36, 46, 54, 56, 58, 60, 70, 77, 83, 97, 106, 122, 132, 133, 142, 148, 154, 158, 171, 173, 180, 190, 190, 197, 206, 209, 216, 227, 228, 234, 246, 246, 251, 252, 272, 274, 275, 285, 319, 330, 332], "ζ = 1": [35, 45, 54, 55, 59, 65, 69, 74, 84, 85, 89, 103, 119, 127, 135, 140, 140, 149, 155, 155, 170, 188, 189, 193, 202, 213, 215, 226, 231, 233, 239, 248, 250, 254, 255, 272, 275, 282, 295, 309, 310, 334]}, "(0, 0, ζ)": {"ζ = 0": [0, 0, 0, 31, 33, 40, 64, 69, 69, 74, 82, 110, 119, 124, 149, 152, 162, 168, 169, 169, 173, 175, 184, 184, 190, 195, 214, 216, 229, 230, 237, 240, 246, 249, 252, 277, 279, 285, 297, 306, 314, 338], "ζ = 1/2*": [28, 34, 38, 38, 49, 55, 67, 71, 72, 79, 82, 106, 114, 128, 144, 147, 159, 160, 162, 163, 178, 179, 181, 186, 197, 198, 215, 220, 225, 230, 238, 239, 254, 256, 262, 271, 275, 286, 296, 305, 314, 339], "ζ = 1": [35, 45, 54, 55, 59, 65, 69, 74, 84, 85, 89, 103, 119, 127, 135, 140, 140, 149, 155, 155, 170, 188, 189, 193, 202, 213, 215, 226, 231, 233, 239, 248, 250, 254, 255, 272, 275, 282, 295, 309, 310, 334]}}, "density_of_states": {"bin_width_cm-1": 20, "percent_of_modes": [0, 4, 8, 9, 6, 3, 6, 6, 8, 9, 5, 9, 9, 6, 4, 4, 3]}, "mean_frequency_cm-1": 173, "mean_frequency_by_element_cm-1": {"Bi": 82, "Zn": 125, "In": 108, "S": 225}, "debye_temperature_of_the_mean_frequency_K": 333, "widest_gap_cm-1": 0, "zero_point_energy_meV_per_atom": 32.2, "vibrational_free_energy_meV_per_atom": {"50 K": 31, "100 K": 27, "200 K": 7, "298 K": -24, "600 K": -161, "1000 K": -401}, "vibrational_entropy_J_per_K_mol_atoms": {"50 K": 4.7, "100 K": 12.5, "200 K": 25.5, "298 K": 34.4, "600 K": 51.2, "1000 K": 63.8}, "isochoric_heat_capacity_J_per_K_mol_atoms": {"50 K": 7.5, "100 K": 15.2, "200 K": 21.5, "298 K": 23.3, "600 K": 24.5, "1000 K": 24.8}, "isochoric_specific_heat_at_298_K_J_per_g_K": 0.315, "mean_on_site_force_constant_N_per_m": {"Bi": 123, "Zn": 71, "In": 104, "S": 103}, "rms_displacement_along_one_axis_at_298_K_Å": {"Bi": 0.113, "Zn": 0.114, "In": 0.113, "S": 0.1}, "rms_displacement_along_one_axis_at_0_K_Å": {"Bi": 0.037, "Zn": 0.05, "In": 0.043, "S": 0.053}, "rms_displacement_by_axis_at_298_K_Å": {"Bi": {"a": 0.102, "b": 0.124, "c": 0.112}, "Zn": {"a": 0.122, "b": 0.107, "c": 0.112}, "In": {"a": 0.126, "b": 0.101, "c": 0.111}, "S": {"a": 0.104, "b": 0.098, "c": 0.1}}}, "ground_state": {"method": "r²SCAN", "program": "dft", "energy_above_hull_meV_per_atom": 71, "magnetic_order": "none"}, "notes_on_the_results": {"notes": ["The optical frequencies at Γ are without the shift of the longitudinal modes, which takes none above the highest.", "The zone's boundary is listed only where a wave doubles the cell. The softest mode there has 86% of its kinetic energy on Bi and 11% on S. Bi moves furthest.", "The spectrum has no gap wider than 6 cm⁻¹.", "The remaining notes are on the crystal's structure and ground state.", "Spin–orbit coupling narrows the gap in r²SCAN little, if at all. In our tests on such compounds of Pb, Bi or Po, that gap was typically 20 to 30% narrower than HSE06's, which may itself be too wide."]}, "run_times": {"this_property": ["r²SCAN single point (14 atoms, 6×6×6 k-mesh): 29 s on 4 vCPUs (Intel Xeon).", "r²SCAN single point, 64 runs: from 14 s (14 atoms, 6×6×6 k-mesh) to 2.8 min (28 atoms, 108 k-points) on 16 vCPUs, summing to 62 min.", "r²SCAN DFPT permittivity and Born charges with their ground state (14 atoms, 48 k-points, 5×5×5 k-mesh for the density and further k-points of its own for the field's response): 77 s on 16 vCPUs (AMD EPYC).", "phonopy, phonon spectrum and thermal properties from given force constants (14 atoms): 3 s on 4 vCPUs (AMD EPYC).", "phonopy, phonon density of states from given force constants (14 atoms): 2 s on 4 vCPUs (AMD EPYC).", "phonopy, phonon dispersion from given force constants (14 atoms): 1 s on 4 vCPUs (AMD EPYC).", "Together these used 17 vCPU-hours."]}}